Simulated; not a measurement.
{"formula": "SrFeO2", "space_group": "P4/mmm", "property": "shifts of the vibrations at Γ with pressure", "method": {"name": "harmonic modes at Γ, from force constants by displacements in r²SCAN+U, in cells with 2% less and more volume, with the shape and atoms relaxed, in the same magnetic order", "program": "The DFT code, with our own scripts for the modes and their slopes", "known_error": "We haven't tested a magnet's slopes against measurement, but in 14 insulators without moments, half of 62 measured slopes, all under 10 cm⁻¹ per GPa, were met within 0.4."}, "notes": ["A Grüneisen parameter is −d ln ν/d ln V, and a slope is that times the frequency over the bulk modulus, both at zero pressure and 0 K.", "In our tests, two codes' Grüneisen parameters differed by up to 0.15 for lines above 170 cm⁻¹, and mostly by up to 0.4 for those from 90 to 150, and none under 90 was compared. For a line near 90 cm⁻¹ that pressure softens fast, they were −5.9 and −4.4.", "Polar modes are taken at their transverse frequencies.", "The remaining notes are on the crystal's structure and ground state.", "In our tests on oxides, the gap in r²SCAN with a U missed measured ones by 0.5 eV on average, and was about as often too wide as too narrow.", "r²SCAN+U can choose the wrong magnetic order, or give one to a crystal that really has none."], "caution": "The crystal's structure or ground state is in some doubt; see the notes after the results.", "values": {"highest_mode_slope_cm-1_per_GPa": 6.4, "highest_mode_gruneisen_parameter": 1.34, "least_gruneisen_parameter_of_modes_from_50_cm-1": 0.45, "modes": [{"frequency_cm-1": 103, "symmetry": "B2u", "allowed_in": "neither Raman nor infrared", "gruneisen_parameter": 6.3, "slope_cm-1_per_GPa": 6.0, "kinetic_energy_and_motion": "O 100%"}, {"frequency_cm-1": 156, "symmetry": "A2u", "allowed_in": "infrared", "gruneisen_parameter": 3.2, "slope_cm-1_per_GPa": 4.6, "kinetic_energy_and_motion": "Sr 50%, Fe 34%, O 16%"}, {"frequency_cm-1": 183, "symmetry": "Eu", "allowed_in": "infrared", "gruneisen_parameter": 1.7, "slope_cm-1_per_GPa": 2.9, "kinetic_energy_and_motion": "Sr 49%, Fe 39%"}, {"frequency_cm-1": 282, "symmetry": "A2u", "allowed_in": "infrared", "gruneisen_parameter": 0.45, "slope_cm-1_per_GPa": 1.2, "kinetic_energy_and_motion": "O 66%, Fe 34%"}, {"frequency_cm-1": 296, "symmetry": "Eu", "allowed_in": "infrared", "gruneisen_parameter": 1.71, "slope_cm-1_per_GPa": 4.7, "kinetic_energy_and_motion": "O 77%, Fe 22%"}, {"frequency_cm-1": 520, "symmetry": "Eu", "allowed_in": "infrared", "gruneisen_parameter": 1.34, "slope_cm-1_per_GPa": 6.4, "kinetic_energy_and_motion": "O 93%; stretches Fe–O"}], "bulk_modulus_GPa": 109, "percent_change_of_axes_for_1_percent_of_volume": {"a": 0.21, "c": 0.57}}, "structure": {"cell": {"a": 4.006, "c": 3.456}, "sites": [["Sr", "1a", 0, 0, 0], ["Fe", "1d", 0.5, 0.5, 0.5], ["O", "2e", 0, 0.5, 0.5]], "relaxed_in": "r²SCAN+U (U = 2.5 eV on Fe)", "starting_structure": "a measured one from the Crystallography Open Database"}, "ground_state": {"method": "r²SCAN+U", "program": "dft", "energy_above_hull_meV_per_atom": 26, "magnetic_order": "antiferromagnetic"}, "notes_on_the_results": {"notes": ["A separate calculation of its harmonic spectrum, by frozen waves, found no imaginary mode at its own wavevectors.", "The remaining notes are on the crystal's structure and ground state.", "The lowest calculated mixture of competing phases rests on the fitted energy of Fe, with which that metal's compounds are usually off by 0.1 eV for each of its atoms, and seldom by over 0.3. Alloys and other metal-rich compounds of Fe are left out in r²SCAN+U, and one of them might lower the mixture."]}, "run_times": {"this_property": ["r²SCAN+U relaxation in a fixed cell, 5 runs (8 atoms, 7×7×7 k-mesh, spin-polarised, 1 step): 6 to 7 s each on 16 vCPUs (AMD EPYC), summing to 33 s.", "r²SCAN+U finite-difference Γ-point phonons with their ground state, 3 runs (8 atoms, 5×5×5 k-mesh, spin-polarised): 19 to 54 s each on 16 vCPUs, summing to 1.9 min.", "Together these used 39 vCPU-minutes."]}}